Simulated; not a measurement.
{"formula": "Ni3Cu", "space_group": "Pmm2", "property": "electric field gradients and quadrupole couplings", "method": {"name": "r²SCAN", "program": "our DFT code", "known_error": "In our tests on 74 crystals, none a known magnet or with a U, 83 quadrupole couplings lay typically 10% from the measured ones, but small ones can be far off, and in four salts with nearly degenerate d orbitals Fe's Mössbauer splittings were mostly 1.6 to 3 times too large."}, "notes": ["The gradients are for atoms at rest. Vzz is the tensor's principal value of largest size. A coupling is the size of eQVzz/h, for the isotope's tabulated quadrupole moment Q (Stone, IAEA, INDC(NDS)-0833, 2021). A site's number counts its element's sites in the structure's order.", "The gradients are those of the magnetic state, whose order, uneven filling of the orbitals or slight distortion can give a site a gradient or an asymmetry that the structure's symmetry forbids. Where it makes a site's atoms differ, the largest is given. An NQR line leaves out the hyperfine field of that order, which would split it.", "The remaining notes are on the crystal's structure and ground state.", "r²SCAN can give a metal moments that are too large, or that the real one lacks, and can choose the wrong order."], "caution": "Some of these results are doubtful; see the notes after them.", "structure": {"cell": {"a": 2.463, "b": 4.054, "c": 4.301}, "sites": [["Ni", "1a", 0, 0, 0], ["Ni", "1b", 0, 0.5, 0.3255], ["Ni", "1c", 0.5, 0, 0.4945], ["Cu", "1d", 0.5, 0.5, 0.8259]], "relaxed_in": "r²SCAN", "starting_structure": "a calculated one from the Alexandria database"}, "values": {"sites": {"Ni1": {"Vzz_1e21_V_per_m2": -1.51, "asymmetry": 0.56, "isotope": "61Ni", "quadrupole_coupling_size_MHz": 5.91, "highest_NQR_line_MHz": 3.11}, "Ni2": {"Vzz_1e21_V_per_m2": 2.63, "asymmetry": 0.14, "isotope": "61Ni", "quadrupole_coupling_size_MHz": 10.3, "highest_NQR_line_MHz": 5.16}, "Ni3": {"Vzz_1e21_V_per_m2": 1.92, "asymmetry": 0.04, "isotope": "61Ni", "quadrupole_coupling_size_MHz": 7.5, "highest_NQR_line_MHz": 3.75}, "Cu": {"Vzz_1e21_V_per_m2": 0.77, "asymmetry": 0.51, "Vzz_axis": "along a (towards a neighbouring Cu)", "isotope": "63Cu", "quadrupole_coupling_size_MHz": 4.1, "highest_NQR_line_MHz": 2.13}}}, "ground_state": {"method": "r²SCAN", "program": "our DFT code", "energy_above_hull_meV_per_atom": 65, "magnetic_order": "ferromagnetic"}, "notes_on_the_results": {"notes": ["By Löwdin's projections, Cu's d orbitals hold 9.76 electrons, and dxy + dx²−y² − (dxz + dyz)/2 − dz² is 0.00, with z along the axis of Vzz. These counts move charge from anions to cations, so they compare only between sites with like neighbours, and to about 0.03 electron. A positive imbalance makes Vzz more positive, but uneven p orbitals, which aren't counted, often outweigh it.", "The gradient at Ni1, Ni2 and Ni3 is less sure than the known error says. In our repeats of gradients over 0.3 × 10²¹ V/m² that passed our other checks, our DFT code's and VASP's sizes differed by over a quarter at 17 of 48 sites of Ni and 12 of 44 of Ir, against 4% of all others.", "At Ni1, Ni2 and Ni3, a coarser mesh of k-points may change the gradient by up to a quarter, or by 0.04 × 10²¹ V/m² where it is small.", "The remaining notes are on the crystal's structure and ground state.", "Another structure of this formula, one from Alexandria in space group R-3m, lies 39 meV per atom below the crystal."]}, "run_times": {"this_property": ["Our DFT code, r²SCAN single point with electric field gradients, 2 runs (4 atoms, spin-polarised): 1.9 min (9,016 k-points) and 4.4 min (23,104 k-points) on 16 vCPUs (AMD EPYC).", "Our DFT code, r²SCAN single point (4 atoms, 4,800 k-points, spin-polarised): 86 s on 16 vCPUs (AMD EPYC).", "Together these used 2.1 vCPU-hours."]}}